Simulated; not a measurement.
{"formula": "LaRhGa", "space_group": "Pnma", "property": "orbital make-up of the electronic states", "method": {"name": "r²SCAN, with Löwdin's projections of the states", "program": "our DFT code", "known_error": "In our tests on 61 crystals, our DFT code and VASP agreed within 0.05 eV on a centre and 1 point on a share nine times in ten, but another choice of orbitals often changes a share by 10 to 60% of itself, and typically moves a centre by 0.1 eV, or by 0.3 for an early metal's d and 0.7 for a metal's p."}, "notes": ["Our DFT code projects the states on free atoms' orbitals, made orthogonal by Löwdin's method, and our own script averages over energy, so counts and shares are approximate.", "A shell's centre is the mean energy of the middle 80% of its filled states, over all its element's atoms, and its marks are the means around their 10% and 90% points. Its count includes its share of the bonds, so a formally empty shell has one too.", "Energies are from the Fermi level, and states are counted down to −12 eV, or −17 for La 5d, Ga 4s and Ga 4p. A shell may have gaps between its marks, so its centre is a mean and needn't be a level. Weight in a distant band can pull a mark far out, and the centre too.", "Densities of states are of both spins, and are converged to about 5%, except beside narrow peaks and in dips. Those at the Fermi level are averaged over about 0.1 eV, so beside a steep edge they take in its tail.", "The rest of the states lies in shells that aren't named, such as most elements' outer s, or in no orbital, as between the atoms. Most metals' empty p shells aren't projected on, so their neighbours' counts and shares take in part of that weight.", "The d shell of La is wide enough to take in part of the neighbours' states, so its weight in the filled states and at the Fermi level can be too high.", "The f shell of La is empty in the free atom, so its count is mixed in from other states, and its weight in the filled states and at the Fermi level depends much on the projection."], "caution": "The crystal's structure or ground state is in some doubt; see the notes after the results.", "values": {"filled_shells": {"La 5d": {"electrons_per_atom": 2.2, "centre_eV": -2.36, "lower_mark_eV": -6.1, "upper_mark_eV": -0.3}, "La 4f": {"electrons_per_atom": 0.2, "centre_eV": -1.77, "lower_mark_eV": -3.9, "upper_mark_eV": -0.3}, "Rh 4d": {"electrons_per_atom": 8.3, "centre_eV": -2.46, "lower_mark_eV": -3.7, "upper_mark_eV": -1.3}, "Ga 4s": {"electrons_per_atom": 1.2, "centre_eV": -6.57, "lower_mark_eV": -7.3, "upper_mark_eV": -2.9}, "Ga 4p": {"electrons_per_atom": 1.9, "centre_eV": -2.45, "lower_mark_eV": -4.1, "upper_mark_eV": -0.4}}, "states_at_the_fermi_level_per_eV_per_atom": 0.51, "mean_states_per_eV_per_atom_in_ranges_from_the_fermi_level": {"−1.5 to 0 eV": 0.62, "−0.3 to 0 eV": 0.58, "0 to 0.3 eV": 0.52, "0 to 1.5 eV": 0.6}, "shares_at_the_fermi_level_percent": {"La 5d": 38, "Ga 4p": 29, "Rh 4d": 20, "La 4f": 4, "Ga 4s": 2, "the rest": 7}, "states_at_the_fermi_level_per_eV_per_atom_of_its_element": {"La 5d": 0.58, "La 4f": 0.069, "Rh 4d": 0.31, "Ga 4s": 0.023, "Ga 4p": 0.44}}, "structure": {"cell": {"a": 7.483, "b": 4.729, "c": 7.063}, "sites": [["La", "4c", 0.0358, 0.25, 0.1824], ["Rh", "4c", 0.3489, 0.25, 0.9325], ["Ga", "4c", 0.1854, 0.25, 0.6106]], "relaxed_in": "r²SCAN", "starting_structure": "a calculated one from the Alexandria database"}, "ground_state": {"method": "r²SCAN", "program": "our DFT code", "energy_above_hull_meV_per_atom": 0, "magnetic_order": "none"}, "notes_on_the_results": {"notes": ["Within 1.5 eV of the Fermi level the density of states, per eV and atom and averaged over about 0.1 eV, is highest (0.80) at +0.95 eV. Within 1.5 eV of the Fermi level it is lowest (0.38) at +0.60 eV.", "The remaining notes are on the crystal's structure and ground state.", "Learned potentials relaxed some other structures of this formula and put them higher, and DFT didn't calculate them, so one may still be lower."]}, "run_times": {"this_property": ["Our DFT code, r²SCAN single point with density of states (12 atoms, 200 k-points, 1,260-point k-mesh for the density of states): 41 s on 16 vCPUs (AMD EPYC)."]}}